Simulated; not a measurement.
{"formula": "ZnCo2O4", "space_group": "Fd-3m", "property": "the phonon spectrum, its stability, and the vibrational entropy and zero-point energy", "method": {"name": "harmonic phonons, starting from the crystal as relaxed in r²SCAN+U (U = 2.3 eV on Co)", "program": "dft", "settings": {"functional": "r2SCAN+U"}, "run_in": "r²SCAN+U", "as_run": ["Harmonic phonons with r²SCAN+U, by frozen waves at 3 distinct wavevectors, interpolated by phonopy from a superlattice that is at least 11 Å across. The LO–TO splitting is from Born charges and ε∞ found by perturbation theory with r²SCAN+U."], "by_quantity": ["standard entropy: r²SCAN+U, harmonic, at 298 K", "heat capacity: r²SCAN+U, harmonic, at constant volume, at 298 K", "highest phonon at Γ without LO–TO splitting: r²SCAN+U, harmonic"], "in_general": "Force constants come from frozen waves, after relaxing the crystal again if the functional is another, and the LO–TO splitting from Born charges. Anharmonicity is left out, so a structure that heat keeps stable can have imaginary modes. Soft modes depend strongly on the cell, and therefore on the functional. Nine in ten simple crystals' entropies lie within 6% of measured ones (76 tests; CRC Handbook; Robie and Hemingway, 1995). The DFT code gives the forces and Born charges. Our own scripts find the force constants and frequencies at the calculated wavevectors. phonopy interpolates between them, and the scripts sum over its modes."}, "notes": ["Dispersion: every mode's frequency in cm⁻¹ along three lines from Γ, in the reciprocal axes of the conventional cell, up to the wave that doubles the primitive cell. A point with * is interpolated. At ζ = 0 the modes have the field of a long wave along that line."], "structure": {"origin_choice": 2, "cell": {"a": 8.068}, "sites": [["Zn", "8a", 0.125, 0.125, 0.125], ["Co", "16d", 0.5, 0.5, 0.5], ["O", "32e", 0.2638, 0.2638, 0.2638]], "relaxed_in": "r²SCAN+U (U = 2.3 eV on Co)", "starting_structure": "a calculated one from the Materials Project"}, "values": {"has_no_imaginary_phonon_by_r²SCAN+U": true, "lowest_optical_phonon_at_Γ_(negative_if_imaginary)_by_r²SCAN+U_in_cm⁻¹": 186, "highest_phonon_at_Γ_without_the_LO_shift_by_r²SCAN+U_in_cm⁻¹": 730, "lowest_phonon_among_the_waves_that_double_the_cell_(negative_if_imaginary)_by_r²SCAN+U_in_cm⁻¹": 112, "most_imaginary_phonon_(negative_or_0_if_there_is_none)_by_r²SCAN+U_in_cm⁻¹": 0, "top_of_the_phonon_spectrum_by_r²SCAN+U_in_cm⁻¹": 736, "mean_phonon_frequency_by_r²SCAN+U_in_cm⁻¹": 444, "ratio_of_the_lowest_phonon_gap's_upper_edge_to_its_lower_(1_if_there_is_no_gap)_by_r²SCAN+U": 1, "zero-point_energy_by_r²SCAN+U_in_meV_per_atom": 82.6, "vibrational_entropy_at_298_K_by_r²SCAN+U_in_J/(K·mol_of_atoms)": 13.6, "harmonic_heat_capacity_at_298_K_by_r²SCAN+U_in_J/(K·mol_of_atoms)": 17.0}, "notes_on_the_results": {"notes": ["Harmonic phonons with r²SCAN+U, by frozen waves at 3 distinct wavevectors, interpolated by phonopy from a superlattice that is at least 11 Å across. The LO–TO splitting is from Born charges and ε∞ found by perturbation theory with r²SCAN+U.", "Stability: no mode is imaginary at the wavevectors that were calculated, and the interpolation finds none between them, though it can miss a weak instability to a uniform strain.", "At Γ the optical modes are at 186 (×3), 203 (×3), 247 (×3), 374 (×2), 396 (×3), 476 (×3), 485, 509 (×2), 539 (×2), 540 (×3), 541 (×3), 581 (×3), 642 (×3), 678 (×3), 706 and 730 cm⁻¹. That is without the field of a longitudinal wave, which raises no mode above the highest. The whole spectrum's top is 736 cm⁻¹.", "On the zone's boundary, where a wave doubles the cell, the lowest mode at each point is 112 cm⁻¹ at L and 144 cm⁻¹ at X. The softest has 45% of its kinetic energy on Co, 30% on Zn and 25% on O, and moves the atoms mostly across the wavevector.", "The spectrum has no gap wider than 6 cm⁻¹.", "The mean frequency is 444 cm⁻¹. By element it is 201 for Zn, 360 for Co and 547 for O. At 298 K the root-mean-square displacement along one axis is 0.065 Å for Zn, 0.049 Å for Co and 0.061 Å for O.", "The zero-point energy is 82.6 meV per atom, and the vibrational free energy, with it, is 66 meV per atom at 298 K, 0 at 600 K and −141 at 1000 K. At 298 K the entropy is 13.6 and the heat capacity at constant volume 17.0 J/(K·mol of atoms), which is 68% of 3R. These leave out anharmonicity and thermal expansion.", "Along (ζ, 0, 0), ζ = 0: 0 (×3), 186 (×3), 203 (×2), 213, 247 (×3), 374 (×2), 396 (×2), 401, 476 (×3), 485, 509 (×2), 539 (×2), 540 (×3), 541 (×3), 581 (×2), 632, 642 (×3), 678 (×2), 706, 724, 730; ζ = 1/2*: 89 (×2), 144, 170 (×2), 183, 213 (×2), 215, 252 (×2), 267, 353, 356, 360 (×2), 397, 448, 492 (×2), 493, 508, 516, 521, 531, 538, 544 (×2), 564 (×2), 577 (×2), 582, 625, 636 (×2), 662, 671 (×2), 695, 706, 727; ζ = 1: 144 (×2), 156 (×2), 194 (×2), 200 (×2), 282 (×2), 292 (×2), 306 (×2), 311 (×2), 407 (×2), 506 (×2), 513 (×2), 522 (×2), 523 (×2), 550 (×2), 565 (×2), 603 (×2), 613 (×2), 616 (×2), 660 (×2), 685 (×2), 699 (×2).", "Along (ζ, ζ, 0), ζ = 0: as above; ζ = 1/2*: 103, 124, 159, 163, 178, 190, 204, 224, 231, 247, 252, 293, 296, 351, 366, 367, 372, 432, 495, 501, 502, 514, 515, 519, 526, 531, 547, 554, 568, 573, 583, 585, 587, 623, 636, 645, 645, 647, 674, 695, 705, 727; ζ = 1: 144 (×2), 156 (×2), 194 (×2), 200 (×2), 282 (×2), 292 (×2), 306 (×2), 311 (×2), 407 (×2), 506 (×2), 513 (×2), 522 (×2), 523 (×2), 550 (×2), 565 (×2), 603 (×2), 613 (×2), 616 (×2), 660 (×2), 685 (×2), 699 (×2).", "Along (ζ, ζ, ζ), ζ = 0: as above; ζ = 1/4*: 65 (×2), 135, 172 (×2), 184, 208 (×2), 225, 236, 260 (×2), 353 (×2), 373, 388 (×2), 461, 487, 489 (×2), 511 (×2), 526 (×2), 532, 548 (×2), 564 (×2), 565, 575 (×2), 628, 641 (×2), 656, 668 (×2), 697, 715, 734; ζ = 1/2: 112 (×2), 147 (×2), 177, 205, 208 (×2), 225, 265, 286 (×2), 313, 318 (×2), 387 (×2), 446, 499 (×2), 503, 514 (×2), 519, 523 (×2), 555 (×2), 569 (×2), 580 (×2), 600, 607, 642 (×2), 652 (×2), 669, 687, 709, 736."]}, "run_times": {"this_calculation": ["r²SCAN+U single point, 5 runs (14 atoms, 128 k-points): 5 to 29 s each on 4 vCPUs, summing to 98 s.", "r²SCAN+U single point, 10 runs (28 atoms, 64 k-points): 15 to 24 s each on 16 vCPUs, summing to 3.4 min.", "r²SCAN+U DFPT permittivity and Born charges with their ground state (14 atoms, 5×5×5 k-mesh, 6×6×6 k-mesh for the field's response in a reduced basis): 2.0 min on 16 vCPUs (Intel Xeon).", "phonopy, phonon spectrum and thermal properties from given force constants (14 atoms): 4 s on 4 vCPUs (AMD EPYC).", "phonopy, phonon dispersion from given force constants (14 atoms): 2 s on 4 vCPUs (AMD EPYC).", "Together these used 93 vCPU-minutes."]}}